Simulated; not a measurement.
{"formula": "Zr5Pb3O", "space_group": "P6_3/mcm", "property": "relaxed structure and formation energy", "method": {"name": "r²SCAN", "program": "our DFT code", "known_error": "On alloys and other crystals with few anions or none in our tests, it missed measured formation enthalpies by 0.05 eV per atom and volumes by 1.5% on average. Its competing phases and elements may have used one too. Put on one zero, their energies agreed within 0.13 meV per atom in nine of ten, but about one magnetic run in fifty ended in another state."}, "notes": ["A learned potential took the relaxation's first steps, and DFT finished it. No distortion of lower symmetry was looked for, except any that an order of spins or orbitals brings, so the crystal may be unstable against one.", "The values with spin–orbit coupling rest on a further run, with no atom moved. All the others leave it out. In our tests on six compounds, our DFT code and VASP differed by 0.01 eV per atom on average in the coupling's effect on the formation energy.", "The hull is built from a list of measured and predicted phases of these elements, in the same method. Most of those were relaxed by a learned potential and then loosely by DFT, which in a few left the potential's cell as it was.", "In our tests the cohesive energies of 22 transition metals missed by 0.4 eV per atom on average, and a compound carries its elements' errors in proportion.", "Without spin–orbit coupling, which lowers free atoms of Tl, Pb, Bi and Po, the cohesive energy is too high.", "The states at the Fermi level are averaged over about 0.1 eV.", "A label such as Zr1 counts that element's sites, in the structure's order.", "The formation energy is relative to ω-Zr (lower in r²SCAN than its usual form), fcc Pb and O₂ molecules.", "Our list of phases has no other structure of this formula, so none was compared."], "structure": {"cell": {"a": 8.554, "c": 5.826}, "sites": [["Zr", "4d", "1/3", "2/3", 0], ["Zr", "6g", 0.2262, 0, 0.25], ["Pb", "6g", 0.5989, 0, 0.25], ["O", "2b", 0, 0, 0]], "relaxed_in": "r²SCAN", "before_relaxation": {"source": "a calculated one from the Open Quantum Materials Database", "space_group": "P6_3/mcm", "cell": {"a": 8.602, "c": 5.854}, "sites": [["Zr", "4d", "1/3", "2/3", 0], ["Zr", "6g", 0.2252, 0, 0.25], ["Pb", "6g", 0.5984, 0, 0.25], ["O", "2b", 0, 0, 0]]}}, "values": {"formation_energy_eV_per_atom": -0.904, "energy_above_hull_meV_per_atom": 39, "cohesive_energy_eV_per_atom": 5.32, "band_gap_eV": 0.0, "states_at_fermi_level_per_eV_per_atom": 0.6, "unenhanced_sommerfeld_coefficient_mJ_per_K2_per_mol_of_atoms": 1.42, "density_g_per_cm3": 9.84, "volume_Å3_per_atom": 20.51, "magnetic_order": "none", "formation_energy_with_spin_orbit_eV_per_atom": -0.918, "band_gap_with_spin_orbit_eV": 0.0, "states_at_fermi_level_with_spin_orbit_per_eV_per_atom": 0.59, "dimensions_of_bonding": 3, "is_polar": false, "nearest_neighbours_Å": {"Zr–O": 2.42, "Zr–Zr": 2.91, "Zr–Pb": 2.98}, "neighbours": {"Zr1": "8 Zr (2 at 2.91 and 6 at 3.70 Å) and 6 Pb at 2.99 Å", "Zr2": "2 O at 2.42 Å (74° apart), 5 Pb (2 at 2.98, 1 at 3.19 and 2 at 3.27 Å) and 10 Zr (2 at 3.35, 4 at 3.50 and 4 at 3.70 Å)", "Pb": "9 Zr at 2.98 to 3.27 Å and 2 Pb at 3.37 Å", "O": "6 Zr at 2.42 Å [OZr₆ octahedron]"}, "lowest_mixture_of_other_formulas": [{"formula": "Zr5Pb4", "space_group": "P6_3/mcm", "share_of_atoms": 0.533, "formation_energy_eV_per_atom": -0.385, "structure_is_by_analogy": true}, {"formula": "Zr20Pb13", "space_group": "P2/m", "share_of_atoms": 0.244, "formation_energy_eV_per_atom": -0.379, "structure_is_by_analogy": true}, {"formula": "ZrO", "space_group": "P-62m", "share_of_atoms": 0.222, "formation_energy_eV_per_atom": -2.905, "structure_is_by_analogy": true}], "energy_above_that_mixture_meV_per_atom": 39}, "notes_on_the_results": {"notes": ["The relaxed crystal is itself among the listed phases, one built by analogy.", "No lower state came from starting with parallel or opposed spins."]}, "run_times": {"relaxation_and_ground_state": ["The learned potential PET-MAD, first guess at the structure, which DFT may not use (18 atoms): 10 s on 4 vCPUs (Intel Xeon).", "Our DFT code, r²SCAN single point, 7 runs (18 atoms): from 6 s (96 k-points, light settings) to 72 s (96 k-points, spin-polarised, light settings) on 4 vCPUs (AMD EPYC), summing to 3.3 min.", "Our DFT code, r²SCAN single point, 4 runs: from 7 s (18 atoms, 96 k-points, spin-polarised, light settings) to 43 s (36 atoms, 48 k-points, spin-polarised, light settings) on 16 vCPUs, summing to 68 s.", "Our DFT code, r²SCAN relaxation (18 atoms, 175 k-points, 5 steps): 32 s on 4 vCPUs (Intel Xeon Platinum 8488C).", "Our DFT code, r²SCAN relaxation (18 atoms, 324 k-points, 5 steps): 14 s on 16 vCPUs (AMD EPYC).", "Our DFT code, r²SCAN single point with band energies (18 atoms, 175 k-points, bands at 78 k-points): 15 s on 16 vCPUs (Intel Xeon).", "Our DFT code, r²SCAN single point with density of states (18 atoms, 80 k-points, 640-point k-mesh for the density of states): 49 s on 4 vCPUs (Intel Xeon Platinum 8488C).", "Our DFT code, r²SCAN+SOC single point with density of states (18 atoms, 80 k-points, 640-point k-mesh for the density of states): 74 s on 4 vCPUs (Intel Xeon 6975P-C).", "Together these used 50 vCPU-minutes."]}}